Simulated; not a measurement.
{"formula": "Mg2Pb", "space_group": "Fm-3m", "property": "spin–orbit splittings at the band edges", "method": {"name": "r²SCAN with spin–orbit coupling", "program": "dft", "known_error": "In our tests on 11 semiconductors with no atom heavier than tellurium, r²SCAN's split-off energies were typically 5% under the measured ones (in Carrier and Wei, arXiv:cond-mat/0403409), while its gaps are usually too narrow, and its spin splittings have had only one test against measurement (Sakano et al., arXiv:1205.3005)."}, "notes": ["The bands, and so the gap, were made self-consistent with spin–orbit coupling, with no atom moved.", "The remaining notes are on the crystal's structure and ground state.", "Without spin–orbit coupling, the gap in r²SCAN of a compound of Pb, Bi or Po can be far wider than the real one, as it is in PbTe and Bi₂Te₃.", "With spin–orbit coupling a gap in r²SCAN is usually too narrow, so it needn't be nearer the real one than the gap without."], "values": {"r²SCAN_gap_without_the_coupling_eV": 0.26, "r²SCAN_gap_with_the_coupling_eV": 0.0}, "structure": {"cell": {"a": 6.83}, "sites": [["Mg", "8c", 0.25, 0.25, 0.25], ["Pb", "4a", 0, 0, 0]], "relaxed_in": "r²SCAN", "starting_structure": "a measured one from the Crystallography Open Database"}, "ground_state": {"method": "r²SCAN", "program": "dft", "energy_above_hull_meV_per_atom": 0, "magnetic_order": "none"}, "notes_on_the_results": {"notes": ["With the coupling any gap is under 0.05 eV in this functional, so there are no band edges to tell of."]}, "run_times": {"this_property": ["r²SCAN+SOC single point with band energies (3 atoms, 6×6×6 k-mesh, with a search for the band edges over many further k-points): 7 s on 4 vCPUs (AMD EPYC)."]}}